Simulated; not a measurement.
{"formula": "Ca3Rh2As2", "space_group": "Pbcm", "property": "plasma frequency and Fermi velocity", "method": {"name": "r²SCAN", "program": "The DFT code and BoltzTraP2 26.3.1", "known_error": "In our tests on 28 metals, its plasma frequencies missed the measured ones by 13% in the median and were mostly too high, most of all in the magnets Fe and FeSn, at 1.7 and 2.6 times the measured."}, "notes": ["BoltzTraP2 interpolated the bands from 3060 irreducible k-points. The sums over the Fermi surface are at 300 K, without spin–orbit coupling. The plasma frequency is Drude's, unscreened. All electrons are taken to have one mean free path λ, which isn't calculated. Correlations that make electrons heavier are left out."], "structure": {"cell": {"a": 5.562, "b": 7.992, "c": 13.234}, "sites": [["Ca", "4d", 0.1341, 0.2501, 0.25], ["Ca", "8e", 0.365, 0.6126, 0.1032], ["Rh", "8e", 0.1319, 0.5258, 0.5863], ["As", "4c", 0.1069, 0.25, 0], ["As", "4d", 0.3546, 0.9001, 0.25]], "relaxed_in": "r²SCAN", "starting_structure": "a calculated one from the Alexandria database"}, "values": {"plasma_frequency_eV": 2.26, "rms_fermi_velocity_1e5_m_per_s": 4.0, "resistivity_times_mean_free_path_1e-16_ohm_m2": 41.0, "lowest_plasma_frequency_eV": 0.88, "highest_plasma_frequency_eV": 3.36, "resistivity_times_mean_free_path_along_best_axis_1e-16_ohm_m2": 19.8, "resistivity_times_mean_free_path_along_worst_axis_1e-16_ohm_m2": 215}, "ground_state": {"method": "r²SCAN", "program": "dft", "energy_above_hull_meV_per_atom": 0, "magnetic_order": "none"}, "notes_on_the_results": {"notes": ["The plasma frequency is 3.36 eV along b, 1.80 along c and 0.88 along a, with a root mean square of 2.26. On their own k-mesh, these sums have 0.26 states per eV and atom at the Fermi level.", "The resistivity times λ is 19.8 × 10⁻¹⁶ Ω m² along b, 55.9 along c and 215 along a, with a harmonic mean of 41.0."]}, "run_times": {"this_property": ["r²SCAN single point with band energies, 16 runs (28 atoms, 105 k-points): from 49 s (bands at 32 k-points) to 6.6 min (bands at 612 k-points) on 16 vCPUs (Intel Xeon), summing to 52 min.", "BoltzTraP2, band interpolation and Boltzmann transport, 6 runs (28 atoms, 7 bands): from 2 s (32 irreducible k-points) to 64 s (3,060 irreducible k-points) on 4 vCPUs, summing to 81 s.", "Together these used 14 vCPU-hours."]}}